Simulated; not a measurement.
{"formula": "BiInS3", "space_group": "P2_1/m", "property": "Seebeck coefficient against doping and temperature", "of": {"carriers": "holes"}, "method": {"name": "Boltzmann equation at a constant relaxation time, on HSE06's bands with spin–orbit coupling, as our own script fitted them to its levels and r²SCAN's", "program": "The DFT code and BoltzTraP2 26.3.1", "known_error": "In our only tests with gaps over 1 eV in r²SCAN, on three oxides and TiCoSb, whose gaps reach 2.2 eV, it fell short of all 14 measured coefficients, typically by a third."}, "notes": ["BoltzTraP2 interpolated the bands from 509 k-points that symmetry leaves distinct, and misses further points near the edges by about 1 meV.", "Each mass is that of one parabolic band with as many holes and the same conductivity or Seebeck coefficient.", "The values without an axis are for grains of all orientations side by side. In so low a symmetry the axes are the conductivity's principal ones, which are found anew at each doping and temperature.", "While one sign of carrier conducts, the coefficient depends on how the relaxation time changes with energy, and not on its length. The second set of values has scattering in proportion to the density of states, which in doped crystals missed measurements by more, nearly always falling short, and sometimes had the wrong sign.", "The highest power factor is sought among the dopings of 10¹⁷ to 10²¹ per cm³ that give the coefficient the carriers' own sign, and leave the Fermi level within 0.5 eV of the gap.", "Doping only moves the Fermi level in the static crystal's bands, which is crude at 10²¹ per cm³. Phonon drag and polarons are left out, and whether the crystal can be so doped or so heated isn't calculated.", "The remaining notes are on the crystal's structure and ground state.", "Without spin–orbit coupling, the gap in r²SCAN+rVV10 of a compound of Pb, Bi or Po can be far wider than the real one, as it is in PbTe and Bi₂Te₃.", "With spin–orbit coupling a gap in r²SCAN+rVV10 is usually too narrow, so it needn't be nearer the real one than the gap without."], "caution": "Some of these results are doubtful; see the notes after them.", "structure": {"cell": {"a": 6.535, "b": 3.887, "c": 9.791, "beta": 92.66}, "sites": [["Bi", "2e", 0.1092, 0.25, 0.3512], ["In", "2e", 0.7436, 0.25, 0.9946], ["S", "2e", 0.0713, 0.25, 0.851], ["S", "2e", 0.4269, 0.25, 0.1474], ["S", "2e", 0.748, 0.25, 0.4799]], "relaxed_in": "r²SCAN+rVV10", "starting_structure": "a calculated one from the Materials Project"}, "values": {"net_doping_per_cm3": [1e+18, 1e+19, 1e+20, 1e+21], "seebeck_coefficient_microvolt_per_K": {"300 K": [658, 460, 263, 83], "600 K": [723, 525, 327, 133], "900 K": [755, 560, 362, 166]}, "seebeck_coefficient_with_scattering_by_density_of_states_microvolt_per_K": {"300 K": [634, 436, 241, 78], "600 K": [707, 509, 312, 122], "900 K": [703, 543, 345, 148]}, "seebeck_coefficient_by_axis_microvolt_per_K": {"best conducting": {"300 K": [645, 446, 249, 93], "600 K": [730, 531, 333, 132], "900 K": [751, 555, 356, 153]}, "second": {"300 K": [671, 473, 276, 71], "600 K": [712, 513, 316, 128], "900 K": [749, 556, 358, 167]}, "third": {"300 K": [668, 469, 272, 85], "600 K": [738, 539, 341, 153], "900 K": [782, 586, 388, 197]}}, "conductivity_over_relaxation_time_1e18_per_ohm_m_s": {"300 K": [0.027, 0.27, 2.7, 25], "600 K": [0.025, 0.25, 2.5, 23], "900 K": [0.023, 0.23, 2.3, 21]}, "conductivity_over_relaxation_time_by_axis_1e18_per_ohm_m_s": {"best conducting": {"300 K": [0.038, 0.38, 3.7, 34], "600 K": [0.032, 0.32, 3.2, 32], "900 K": [0.03, 0.3, 3.0, 28]}, "second": {"300 K": [0.032, 0.32, 3.2, 29], "600 K": [0.031, 0.31, 3.1, 27], "900 K": [0.028, 0.28, 2.7, 25]}, "third": {"300 K": [0.01, 0.1, 1.1, 10], "600 K": [0.01, 0.1, 1.0, 10], "900 K": [0.011, 0.1, 1.0, 11]}}, "undoped_seebeck_coefficient_microvolt_per_K": {"900 K": -214}, "undoped_seebeck_coefficient_with_scattering_by_density_of_states_microvolt_per_K": {"900 K": -711}, "undoped_seebeck_coefficient_by_axis_microvolt_per_K": {"best conducting": {"900 K": -388}, "second": {"900 K": -36}, "third": {"900 K": 91}}, "undoped_conductivity_over_relaxation_time_1e18_per_ohm_m_s": {"900 K": 0.002}, "undoped_conductivity_over_relaxation_time_by_axis_1e18_per_ohm_m_s": {"best conducting": {"900 K": 0.0033}, "second": {"900 K": 0.0021}, "third": {"900 K": 0.00067}}, "undoped_carriers_of_each_sign_per_cm3": {"900 K": 3e+16}, "fermi_level_below_the_valence_band_top_eV": {"300 K": [-0.14, -0.08, -0.02, 0.09], "600 K": [-0.33, -0.21, -0.09, 0.07], "900 K": [-0.53, -0.35, -0.17, 0.04]}, "conductivity_mass_in_electron_masses": {"300 K": [1.0, 1.0, 1.1, 1.1], "600 K": [1.1, 1.1, 1.1, 1.2], "900 K": [1.2, 1.2, 1.2, 1.3]}, "seebeck_mass_in_electron_masses": {"300 K": [3.6, 3.6, 3.5, 2.9], "600 K": [3.0, 3.0, 2.9, 2.6], "900 K": [2.6, 2.6, 2.6, 2.4]}, "highest_power_factor_over_relaxation_time_1e10_W_per_m_K2_s": {"300 K": 23, "600 K": 43, "900 K": 59}, "doping_at_that_power_factor_per_cm3": {"300 K": 3e+20, "600 K": 6e+20, "900 K": 9e+20}, "seebeck_coefficient_at_that_power_factor_microvolt_per_K": {"300 K": 162, "600 K": 174, "900 K": 179}, "gap_of_these_bands_eV": 1.39}, "ground_state": {"method": "r²SCAN+rVV10", "program": "dft", "energy_above_hull_meV_per_atom": 29, "magnetic_order": "none"}, "notes_on_the_results": {"notes": ["The bands are r²SCAN's, corrected by a fit to HSE06's own levels at 44 k-points. Near the edges the fit misses a point that is left out of it by about 3 meV, on average.", "The bands have a gap of 1.39 eV, against a gap of 1.10 eV in r²SCAN with spin–orbit coupling.", "Within 0.3 eV of their top, the valence bands have maxima at a point near k = (0.32, 0.17, −0.5) (2 valleys), at a point near k = (0, 0.19, 0.5) (2 valleys, 0.16 eV lower) and at a point near k = (0.5, 0.14, 0) (2 valleys, 0.22 eV lower). Here k is in the reciprocal axes of the conventional cell. Valleys with a barrier of under 15 meV between them count as one.", "At 900 K and light doping, the undoped crystal's own electrons and holes shrink the second set's values, which then hang on the gap.", "The undoped values hang on the gap, and the coefficient above all on the assumption that electrons and holes have the same relaxation time. At 900 K they hold only for a perfect crystal, since a real one's defects can outnumber so few carriers. At 300 and 600 K the gap is too wide for the sums to give them.", "The remaining notes are on the crystal's structure and ground state.", "The crystal lies 29 meV per atom above another structure of this formula, one built by analogy with a form of InSbS₃, in space group Pnma."]}, "run_times": {"this_property": ["r²SCAN single point, 2 runs (10 atoms): 7 s (36 k-points) and 39 s (150 k-points) on 4 vCPUs.", "r²SCAN single point with band energies (10 atoms, 36 k-points, bands at 102 k-points): 7 s on 16 vCPUs (Intel Xeon).", "r²SCAN single point with band energies, 3 runs (10 atoms, 36 k-points): from 11 s (bands at 35 k-points) to 15 s (bands at 46 k-points) on 4 vCPUs (Intel Xeon), summing to 40 s.", "r²SCAN+SOC single point with band energies, 7 runs (10 atoms, 36 k-points): from 6 s (bands at 8 k-points) to 34 s (bands at 131 k-points) on 16 vCPUs (AMD EPYC), summing to 2.4 min.", "Gaussian-process model of a hybrid's correction to the bands, 3 runs: 1 to 2 s each on 4 vCPUs (AMD EPYC), summing to 5 s.", "HSE06+SOC single point with band energies, 2 runs (10 atoms, 18 k-points, light settings): 72 s (bands at 16 k-points) and 83 s (bands at 20 k-points) on 16 vCPUs (AMD EPYC).", "BoltzTraP2, band interpolation and Boltzmann transport (10 atoms, 10 bands, 509 irreducible k-points): 5 s on 4 vCPUs (AMD EPYC).", "BoltzTraP2, band interpolation and search for valleys (10 atoms, 10 bands, 509 irreducible k-points): 3 s on 4 vCPUs (AMD EPYC).", "Together these used 87 vCPU-minutes."]}}